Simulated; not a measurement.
{"film": "amorphous InGaZnO₄ (cooled at 3 K/ps)", "defect": "one added H", "method": "Plane-wave PAW DFT in VASP 6.6.1, with the potentials In_d, Ga_d_GW, Zn, O and H, at 450 eV, in a periodic amorphous cell of about 72 metal atoms, made self-consistent at the one k-point (¼, ¼, ¼). Each run begins with a rough one in PBEsol, which in a charged cell gives a BRMIX warning, as it starts from neutral atoms. Every run is a single point at a structure that r²SCAN relaxed in our DFT code, in a cell that a learned potential had quenched. A defect's structure is a minimum from a search about one site. It needn't be the lowest there, nor its charge the stable one. The cell has one defect for about 100 O, and a uniform background cancels any charge. Its O are matched to the perfect film's by the least movement, which also names any vacant site, and a distance from the defect is from the nearest of that site and its H. r²SCAN and LAK are meta-GGAs, and HSE06 is a screened hybrid. A shift is a core electron's binding energy, as XPS sees it, less its element's mean in the perfect cell. An initial-state shift has no hole, and is that of the depth of r²SCAN's 1s level, for the metals too. A shift with the hole comes from the cost in total energy of taking an electron from one atom's O 1s, In 3d, Ga 2p or Zn 2p shell and out of the cell, while the valence electrons relax, without spin, and the atoms and the other core electrons are held. That cost less the 1s level's depth is set against its mean over eight O, or two atoms of that metal, drawn at random from the perfect cell, and the difference is added to the initial-state shift. A defect's cell is aligned with the perfect one on the levels of the half of the atoms that lie furthest from the defect. The atoms described are any hydroxyl's O, the nearest metal to any H on metal and, where electrons are trapped, the nearby metal or pair of metals whose spheres gain most s electrons in r²SCAN. Beside an H, those must also match the metals that hold the electrons in our DFT code. If that leaves no O or no metal, the most changed one is added, which is that within 4 Å whose 1s level the defect moves most, up or down. In, Ga and Zn count as bonded to O within 2.65, 2.35 and 2.5 Å, and to H within 2.45, 2.2 and 2.25, and H to O within 1.3.", "film's_making": "The film is modelled by 8 cubic, periodic and stoichiometric cells of 168 atoms, with no surface and no hydrogen of their own. A learned potential cooled each from a melt, at 3 K/ps from 1,900 to 700 K, at no pressure. r²SCAN relaxed the cells to zero pressure, though a cube keeps a shear stress of about 1 GPa, and aged them: it put a vacancy (neutral, and +2) or a proton at each O, or a hydride beside each metal atom, relaxed, undid that and relaxed again, and kept any form that was over 0.04 eV lower with no O–O or metal–metal bond. A wider search can still find lower ones. A sputtered or ALD film isn't made so, and its structure may differ.", "known_errors": "An initial-state shift can have the wrong sign beside a defect: in our first 450 or so defects, r²SCAN's hole added 0.4 to 1.0 eV at a hydroxyl, and took 0.3 to 1.0 eV from a metal with trapped electrons, 0.2 ± 0.1 from a hydride's metal and 0.1 ± 0.2 from an O beside a vacancy. Beside a charged defect that was alone, with no free carriers, the shifts would be roughly 0.2 eV higher for each positive charge and lower for each negative one, which can be 100% of them, and that isn't added. The few drawn atoms leave the zero of the shifts with a hole unsure by about 0.04 eV, or 8% of a shift of 0.5 eV. In five defects' cells, a cutoff of 600 eV or four k-points moved r²SCAN's shifts by at most 0.01 eV, or 2% of their mean size. Between gases, such shifts were within about 5% of those of PySCF with all electrons, though each metal had only two or three gases. No larger cell was tried, and no second code has repeated a film.", "lab_check": "Against hydroxyls' measured O 1s shifts in eight crystalline hydroxides and oxyhydroxides, r²SCAN's were 14% (0.16 eV) off on average, mostly too small, which passes our bar of 25%. LAK's and HSE06's were 12% off. In amorphous InGaZnO₄, ZnGa₂O₄ and ZnAl₂O₄, seven separations of O 1s from a metal's line, less the same in that metal's own oxide, were 92% (0.23 eV) off in r²SCAN, which misses that bar, though the sources themselves scatter by 0.1 to 0.3 eV. The shifts of metal–metal bonds in GaSe and InSe had the right sign and were 33% too small, but are too few for a test. No shift at a vacancy or a hydride was checked.", "series": "XPS shifts: added H atoms in amorphous InGaZnO₄ (cooled at 3 K/ps)", "cell": {"name": "cell 4, site 88", "atoms_with_no_defect": "In24 Ga24 Zn24 O96", "side_Å": 12.76, "film's_density_g/cm³": 5.88}, "charge": "+1", "hydrogen_is": "a hydroxyl", "atoms_within_4_Å_of_the_defect_or_described_below,_by_their_numbers_in_this_cell,_xyz_in_Å": "H 168: 0.00 0.00 0.00; O 84: 0.35 0.84 0.36; O 136: -1.49 -0.55 -0.92; O 88: 1.58 -1.16 -0.52; Ga 47: 2.26 0.18 0.60; Ga 30: -1.07 1.63 1.35; In 11: -1.27 1.42 -1.81; Ga 40: -2.92 -0.77 0.26; Ga 33: -1.19 -2.18 -1.76; O 166: -2.61 0.53 1.48; O 87: -1.54 2.66 -0.08; Zn 62: -0.66 -2.61 1.67; O 130: 2.07 0.20 2.43; In 2: 1.70 -1.00 -2.56; O 129: 0.22 0.59 -3.25; O 100: -0.69 -3.27 -0.32; O 89: -0.62 1.84 3.08; O 97: 3.26 1.71 0.14; O 138: -0.76 -1.47 3.30; O 96: 1.78 3.11 -1.38; O 153: 0.03 -2.28 -3.11; O 126: -2.80 -2.36 1.20; O 134: 1.63 -2.93 1.91; In 20: 2.65 -2.91 -0.03", "atoms": [{"line": "O 1s of atom 84", "is": "a hydroxyl's O", "neighbours_(and_how_many_O_each_metal_has)": "Ga at 1.90 Å (4 O), Ga at 2.03 Å (5 O); H at 0.978 Å", "from_the_defect_Å": 0.98, "in_the_perfect_film": "Ga at 1.82 Å (4 O), Ga at 1.86 Å (4 O), In at 2.23 Å (6 O)", "moved_from_there_Å": 0.49, "initial-state_shift_in_r²SCAN_eV": 0.61, "of_which_the_change_from_the_perfect_film_eV": 1.06, "shift_with_the_hole_eV": {"r²SCAN": 1.34, "LAK": 1.47, "HSE06": 1.35}}, {"line": "In 3d of atom 11", "is": "the most changed metal within 4 Å", "neighbours": "O at 2.14, 2.14, 2.17, 2.20 and 2.23 Å; nearest metal Zn at 3.13 Å", "from_the_defect_Å": 2.63, "in_the_perfect_film": "O at 2.14, 2.16, 2.20, 2.23, 2.27 and 2.35 Å; nearest metal Ga at 2.96 Å", "moved_from_there_Å": 0.22, "initial-state_shift_in_r²SCAN_eV": 0.64, "of_which_the_change_from_the_perfect_film_eV": 0.39, "shift_with_the_hole_eV": {"r²SCAN": 0.58, "LAK": 0.6, "HSE06": 0.61}}], "other_atoms_within_4_Å": {"columns": "the atom (and its neighbours), its distance from the defect in Å, its initial-state shift in r²SCAN, and the change in that from the perfect film, in eV", "rows": ["O 136 (InGa2) 1.84 0.61 0.49", "O 88 (In2Ga) 2.03 0.14 0.10", "Ga 47 (5 O, was 4 O) 2.34 0.33 0.38", "Ga 30 (4 O) 2.37 0.09 0.32", "Ga 40 (4 O) 3.03 0.36 0.20", "Ga 33 (4 O) 3.04 0.20 0.14", "O 166 (Ga2Zn) 3.04 0.35 0.18", "O 87 (In2Ga) 3.08 -0.11 0.46", "Zn 62 (5 O) 3.17 0.45 0.06", "O 130 (In2GaZn) 3.19 -0.14 -0.20", "In 2 (6 O) 3.23 0.18 0.04", "O 129 (In3Zn) 3.31 0.28 0.12", "O 100 (In2GaZn) 3.35 0.04 0.07", "O 89 (InGaZn) 3.64 -0.17 0.07", "O 97 (Ga3Zn) 3.68 0.65 0.09", "O 138 (In2Zn) 3.69 -0.11 0.01", "O 96 (Ga3) 3.84 0.54 0.20", "O 153 (In3Ga) 3.85 0.25 0.03", "O 126 (In2GaZn) 3.86 0.64 0.07", "O 134 (In2GaZn) 3.86 0.25 0.07", "In 20 (6 O) 3.93 0.11 0.12"]}, "initial-state_shifts_in_r²SCAN_of_the_cell's_95_O_other_than_a_hydroxyl's": {"mean_change_from_the_perfect_film_of_the_14_within_4_Å_eV": 0.13, "greatest_eV": {"here": 0.9, "at_the_same_sites_in_the_perfect_film": 0.93}, "number_over_+0.8_eV": {"here": 2, "at_the_same_sites_in_the_perfect_film": 2}}, "rough_addition_to_the_shifts_beside_the_defect_if_it_were_alone,_with_no_background_or_free_carriers,_as_a_point_charge_in_the_film's_calculated_static_permittivity_eV": 0.2, "mean_seconds_for_one_hole_on_16_vCPUs,_with_the_last_two_starting_from_r²SCAN's_orbitals": {"the start in PBEsol": 202, "r²SCAN": 337, "LAK": 376, "HSE06": 2570}, "run_times": ["r²SCAN ground state, with core levels and field gradients, in VASP, 2 runs (168 to 169 atoms): 926 to 1,083 s each on 16 vCPUs (AMD EPYC).", "single points with a core hole in r²SCAN, then LAK, then HSE06, in VASP, 2 runs (169 atoms): 2,982 to 3,990 s each on 16 vCPUs (AMD EPYC).", "LAK ground state, with core levels and field gradients, in VASP (169 atoms): 883 s on 16 vCPUs (AMD EPYC).", "HSE06 ground state, with core levels and field gradients, in VASP (169 atoms): 3,683 s on 16 vCPUs (AMD EPYC)."]}